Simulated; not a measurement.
{"formula": "Sc4Ti2C3S3", "space_group": "C2/c", "property": "Bader charges", "method": {"name": "r²SCAN, with Bader's analysis of the density", "program": "our DFT code", "known_error": "In our tests on over 100 crystals, our DFT code's and VASP's mean charges of an element differed by 0.01 e in the median, and by about 0.3 e at most, in perchlorates, where our DFT code's match a calculation with all the electrons."}, "notes": ["A Bader charge is not an oxidation state: in a salt it's usually smaller, and in an alloy it also counts how the atoms share the space.", "Our own script averages the atoms' charges, and gives any maximum of the density on a bond between two like atoms of a non-metal or metalloid to those atoms.", "Electrons between the atoms, as in an electride, count as an atom's unless the density has a maximum there."], "values": {"mean_charges_e": {"Sc": 1.73, "Ti": 1.72, "C": -2.09, "S": -1.36}, "mean_basin_volumes_Å3": {"Sc": 9.6, "Ti": 9.1, "C": 16.4, "S": 21.9}}, "structure": {"cell": {"a": 10.062, "b": 5.816, "c": 12.18, "beta": 105.95}, "sites": [["Sc", "8f", 0.119, 0.0803, 0.1059], ["Sc", "8f", 0.213, 0.0849, 0.394], ["Ti", "8f", 0.0539, 0.4156, 0.9068], ["C", "4c", 0.25, 0.25, 0], ["C", "8f", 0.0771, 0.2685, 0.5], ["S", "4e", 0, 0.903, 0.25], ["S", "8f", 0.1602, 0.4231, 0.2501]], "relaxed_in": "r²SCAN", "starting_structure": "a calculated one from the Open Quantum Materials Database"}, "ground_state": {"method": "r²SCAN", "program": "our DFT code", "energy_above_hull_meV_per_atom": 92, "magnetic_order": "none"}, "run_times": {"this_property": ["Our DFT code, r²SCAN single point with Bader charges (24 atoms, 288 k-points): 41 s on 16 vCPUs (Intel Xeon)."]}}